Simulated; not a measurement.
{"formula": "Ga3AlN4", "space_group": "P-43m", "property": "point defect", "of": {"defect": "N on Al's site"}, "method": {"name": "r²SCAN supercell at one k-point, searched from several starting structures in PBEsol, corrected for its size, and set against HSE06's band edges", "program": "VASP 6.6.1, with our DFT code for the band edges and the permittivity, and pydefect 0.10.1 for the correction", "known_error": "This sort of defect wasn't checked systematically, but donors' levels deeper than 0.1 eV were 0.4 eV from measured ones on average, and anion vacancies' 0.6 eV; formation energies were 0.5 eV off for Schottky and Frenkel pairs, nearly all in halides, and a like calculation of neutral oxygen vacancies was 0.8 eV off."}, "notes": ["N₂ is taken as no richer than at 1000 K and 1 bar, and all else is at 0 K.", "The remaining notes are on the crystal's structure and ground state.", "The gap in r²SCAN is typically 20 to 30% too narrow, by our tests."], "caution": "Some of these results are doubtful; see the notes after them.", "structure": {"cell": {"a": 4.466}, "sites": [["Ga", "3c", 0, 0.5, 0.5], ["Al", "1a", 0, 0, 0], ["N", "4e", 0.2447, 0.2447, 0.2447]], "relaxed_in": "r²SCAN", "starting_structure": "a calculated one from the Open Quantum Materials Database"}, "values": {"host_band_gap_eV": 3.63, "stable_charges": null, "transition_levels": [{"charges": "+2/+1", "above_valence_band_eV": 0.96, "below_conduction_band_eV": 2.67}, {"charges": "+1/0", "above_valence_band_eV": 2.29, "below_conduction_band_eV": 1.33}, {"charges": "0/-1", "above_valence_band_eV": 2.44, "below_conduction_band_eV": 1.19}], "formation_energy_with_fermi_level_at_valence_band_top_eV": {"+2": 6.11, "+1": 7.07, "0": 9.36, "-1": 11.8, "-2": 15.9}, "formation_energy_with_fermi_level_in_mid_gap_eV": 8.88, "growth_for_these_energies": {"favours_the_defect": "most", "chemical_potentials_from_elements_at_0_K_eV": {"N": -1.03, "Al": -2.23}, "in_equilibrium_with": ["the phases into which the crystal would decompose, in its place", "N₂ gas at 1000 K and 1 bar", "solid GaN from the Materials Project"]}, "opposite_growth": {"chemical_potentials_from_elements_at_0_K_eV": {"N": -1.31, "Al": -1.96}, "in_equilibrium_with": ["the phases into which the crystal would decompose, in its place", "elemental Ga", "solid AlN from the Materials Project"], "adds_to_formation_energy_eV": 0.55}, "unpaired_electrons": {"+2": 0, "+1": 1, "0": 0, "-1": 1}, "capture_of_a_carrier": {"charge_before": 0, "captures": "hole", "zero_phonon_line_eV": 2.3, "relaxation_energy_eV": 1.31, "mean_phonon_energy_meV": 36, "huang_rhys_factor": 36.6, "classical_barrier_to_nonradiative_capture_eV": 0.19, "emission_peak_if_radiative_eV": 0.99, "emission_width_at_300_K_eV": 0.66}}, "ground_state": {"method": "r²SCAN", "program": "our DFT code", "energy_above_hull_meV_per_atom": 12, "magnetic_order": "none"}, "notes_on_the_results": {"notes": ["Charges from +2 to −2 were calculated, in a supercell of 72 atoms whose images lie 10.0 Å apart. There, at one mean-value k-point, away from Γ, VASP relaxed 16 defect structures with PBEsol, and then, with r²SCAN, the best at each charge that the defect held. A relaxation stops, often at its first step in the second functional, once it is predicted to gain under 4 meV more in the first or 8 meV in the second, and that gain is counted. One that runs out of steps may have up to 50 meV left. The size correction (after Kumagai and Oba) uses a static permittivity of 9.4.", "Aligned by the mean electrostatic potential, HSE06's valence-band top lies 0.59 eV below r²SCAN's, and its conduction-band bottom 0.24 eV above r²SCAN's, whose gap is 2.80 eV with the supercell's settings. Unless it is said below, a deep level stays put while those edges move, so its depth changes by that edge's shift.", "At a charge of +2, it has 4 N at 1.56 Å, where Al had 4 N at 1.89 Å. At a charge of +1, with one unpaired electron and 78% of the atoms' spin on two N, it has 3 N at 1.49 Å, where Al had 4 N at 1.89 Å (of which 1 N is now 2.39 Å away), and lies 0.3 Å off the site. At a charge of 0, it has 3 N at 1.54 Å, where Al had 4 N at 1.89 Å (of which 1 N is now 2.95 Å away), and lies 0.9 Å off the site. At a charge of −1, with one unpaired electron and 63% of the atoms' spin on one N, it has 2 N at 1.48 Å, where Al had 4 N at 1.89 Å (of which 2 N are now 2.41 to 2.99 Å away), and lies 1.0 Å off the site.", "These energies put the crystal 12 meV per atom above its competing phases of other formulas, which is within the functional's error, so it is taken as level with them, which narrows the chemical potentials' range or fixes them.", "At a charge of 0 the defect can capture a hole from the valence-band top, which frees 2.30 eV. The atoms then move, by 2.5 amu^½ Å in mass-weighted distance, and give 1.31 eV to phonons, so the emission peaks at 0.99 eV. Of that relaxation, 0.16 eV is the correction for the cell's size, mostly for the ions' polarisation beyond it. The motion and its forces are only those within the cell. By the forces that set off that motion, the phonons' mean energy is 36 meV, and so the Huang–Rhys factor is 37. That makes the band 0.51 eV wide at half its height in the cold, and 0.66 eV at 300 K. The two states' parabolas cross 0.19 eV up, which is the classical barrier to capture without light. Any error in HSE06's gap passes into these energies. Stiff modes rule the phonons' mean energy, so the Huang–Rhys factor is a lower bound. In our tests in GaN, this method's emission peaks were 0.15 to 0.9 eV too low.", "A separate search, for the crystal's doping limits, found this defect lower, with a formation energy at the valence-band top of 5.59 eV at a charge of +3. So which charges are stable isn't settled, nor is any level or energy that this undercuts.", "These numbers aren't settled, and are only for information. The charges that came out stable are +2, +1, 0 and −1.", "The charge 0 is stable by only 0.07 eV, which is within this method's error, so it may not be stable at all. Only the nearest neighbours are listed, so longer bonds may be left out. HSE06 often makes so wide a gap too narrow, by a few tenths of an eV or, in the widest, by over 2 eV, so levels may lie further from one edge or both than is given, and one just inside the true gap may be missed. The edges' error also passes into the formation energies of charged states, and of those with a shallow or localised carrier.", "The remaining notes are on the crystal's structure and ground state.", "Another structure of this formula, one from the Materials Project in space group Pm, lies 8 meV per atom below the crystal."]}, "run_times": {"this_property": ["Our DFT code, r²SCAN single point (8 atoms, 5×5×5 k-mesh): 5 s on 4 vCPUs (AMD EPYC).", "Our DFT code, HSE06 single point (8 atoms, 5×5×5 k-mesh): 6 s on 16 vCPUs (AMD EPYC).", "Our DFT code, r²SCAN single point with band energies (8 atoms, 256 k-points, bands at 4 k-points): 6 s on 4 vCPUs (AMD EPYC).", "Our DFT code, r²SCAN DFPT Γ-point phonons, permittivity and Born charges with their ground state (8 atoms, 256 k-points, further k-points of its own for the field's response): 11 s on 16 vCPUs (AMD EPYC).", "pydefect, finite-size charge corrections, 18 runs: 2 to 3 s each on 4 vCPUs (AMD EPYC), summing to 42 s.", "Its runs, timed or not, include those on the perfect crystal, and any on an element, but not those behind its hull of competing phases."]}}